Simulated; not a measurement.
{"material": "monolayer HfSe₂ on Ti(10-10)", "family": "contacts to monolayer semiconductors", "design": {"channel": "HfSe2", "contact": "Ti", "face": "(10-10)"}, "system": "monolayer HfSe₂ on Ti(10-10)", "channel": "HfSe₂", "contact": "Ti", "contact_structure": "hcp", "contact_face": "(10-10)", "method": "One unstrained sheet on a slab of the contact, relaxed in r²SCAN+rVV10 by our DFT code, with 0.1 eV of Gaussian smearing, from a structure that the learned potential PET-MAD had chosen and relaxed. The free sheet's HSE06 band edges, with spin–orbit shifts from r²SCAN in VASP, are placed by the electrostatic potential at the sheet's innermost atoms. The values are the cells' weighted mean.", "check_against_measurements": {"summary": "Against published spectra of 18 monolayers on clean conductors (such as those of Bruix et al.), hole barriers were 0.20 eV off (root mean square, and 0.64 at worst), and the change from one channel to another 0.13 eV off, while three monolayer transistors' electron barriers (Xing et al. and Liu et al.) were 0.16 to 0.63 eV under the calculated ones. The change from one contact to another is much less sure: in those spectra it was 0.23 eV off, no better than predicting no change (0.20), and in devices, mostly of thicker flakes that were calculated as one sheet, it was 0.34 eV off against 0.42, a gain that rests on one laboratory's series, with only 5 of 14 large calculated changes measured at half their size or more. One more measured contact gave no result, as its relaxation didn't settle. A later comparison, with one spectrum each of MoSSe, WSSe, PtTe₂, phosphorene, arsenene and PbI₂ (such as that of Sakano et al.), was worse: their hole barriers were 0.38 eV off (0.73 for phosphorene), and a change of channel 0.41 eV, against 0.73 for predicting none. Beyond those, only the dichalcogenides of Mo and W, PtSe₂, InSe and GaSe were compared. The other properties, the metallic compounds and most of the other contacts weren't.", "properties": {"electron barrier": {"bar": "missed, with an error of 0.23 eV in a change of contact in spectra, against 0.20 for predicting no change, though it met the bar in devices and, over all the spectra, for a change of channel", "least_change_taken_as_resolved": "0.45 eV"}, "hole barrier": {"bar": "missed, with an error of 0.23 eV in a change of contact in spectra, against 0.20 for predicting no change, though it met the bar in devices and, over all the spectra, for a change of channel", "least_change_taken_as_resolved": "0.45 eV"}}, "failed": {"a barrier's change between two contacts, against spectra": "an error in a change of 0.23 eV, against a bar of 0.40 and 0.20 for predicting no change, though it beat that against devices"}}, "limits": "This is an ideal, clean and static contact to an undoped sheet, unlike a metal that is evaporated straight onto one. The free sheet's edges are moved rigidly, which leaves out the contact's screening of the gap and the mixing of their states. Barriers read from transistors can be far lower. Only pure Fe, Co and Ni have spin, and no charge density wave is looked for, though a contact's free top layer can relax into one. The sheet can shift one thin slab's work function by up to about 0.3 eV.", "caution": "Some of these results are doubtful; see the notes after them.", "definitions": "The electron barrier is the sheet's conduction edge less the Fermi level, and the hole barrier the Fermi level less its valence edge. The spacing is between the two facing planes of atoms. The work of separation parts the two without letting either relax.", "free_sheet": {"structure": "1T", "lattice_A": [3.754, 3.754], "ionisation_energy_eV": 5.908, "electron_affinity_eV": 4.772}, "values": {"electron_barrier_eV": 0.472, "hole_barrier_eV": 0.664, "work_function_of_slab_underside_eV": 3.947, "vacuum_level_change_on_adding_sheet_eV": 0.97, "rigid_work_of_separation_J_per_m2": 2.689, "spacing_between_outer_planes_A": 1.665}, "cells": [{"contact_thickness": "8 planes", "contact_strains": [0.0081, -0.0065], "area_A2": 122.08, "weight": 0.5, "values": {"electron_barrier_eV": 0.47, "hole_barrier_eV": 0.666, "work_function_of_slab_underside_eV": 3.932, "vacuum_level_change_on_adding_sheet_eV": 0.987, "rigid_work_of_separation_J_per_m2": 2.679, "spacing_between_outer_planes_A": 1.663}, "largest_force_eV_per_A": 0.022, "structure_from_learned_potential": {"cell_A": [[-7.509, 0.0, 0.0], [-1.877, -16.257, 0.0], [0.0, 0.0, 27.569]], "symbols": ["Hf", "Se", "Se", "Hf", "Se", "Se", "Hf", "Se", "Se", "Hf", "Se", "Se", "Hf", "Se", "Se", "Hf", "Se", "Se", "Hf", "Se", "Se", "Hf", "Se", "Se", "Hf", "Se", "Se", "Hf", "Se", "Se", "Ti", "Ti", "Ti", "Ti", "Ti", "Ti", "Ti", "Ti", "Ti", "Ti", "Ti", "Ti", "Ti", "Ti", "Ti", "Ti", "Ti", "Ti", "Ti", "Ti", "Ti", "Ti", "Ti", "Ti", "Ti", "Ti", "Ti", "Ti", "Ti", "Ti", "Ti", "Ti", "Ti", "Ti", "Ti", "Ti", "Ti", "Ti", "Ti", "Ti", "Ti", "Ti", "Ti", "Ti", "Ti", "Ti", "Ti", "Ti", "Ti", "Ti", "Ti", "Ti", "Ti", "Ti", "Ti", "Ti", "Ti", "Ti", "Ti", "Ti", "Ti", "Ti", "Ti", "Ti", "Ti", "Ti", "Ti", "Ti", "Ti", "Ti", "Ti", "Ti"], "positions_A": [[-12.503, -19.727, 19.032], [-12.719, -17.203, 19.73], [-11.235, -17.932, 16.546], [-9.287, -19.273, 17.515], [-9.076, -17.379, 19.549], [-6.739, -18.992, 17.272], [-10.815, -15.911, 18.247], [-10.867, -14.1, 20.186], [-8.828, -14.571, 16.818], [-12.736, -12.876, 18.825], [-12.617, -10.794, 20.436], [-10.978, -11.696, 17.028], [-7.245, -16.422, 18.05], [-7.171, -14.234, 19.937], [-5.472, -14.785, 16.885], [-9.09, -12.794, 18.741], [-8.951, -10.859, 20.518], [-7.063, -11.562, 17.381], [-10.665, -9.698, 18.817], [-10.465, -7.635, 20.512], [-8.836, -8.63, 17.118], [-7.109, -9.642, 19.16], [-6.868, -7.453, 20.562], [-5.213, -8.674, 17.43], [-8.712, -6.543, 18.834], [-8.348, -4.156, 19.91], [-6.619, -5.561, 17.247], [-4.825, -6.565, 19.131], [-4.81, -4.431, 20.569], [-3.105, -5.636, 17.185], [-1.349, -10.955, 15.679], [-3.539, -13.976, 15.62], [-1.009, -5.628, 15.564], [-3.509, -9.07, 15.546], [-6.226, -12.665, 15.349], [-0.044, -0.221, 15.397], [-3.086, -3.644, 15.496], [-5.919, -7.266, 15.385], [-5.441, -1.786, 15.148], [-8.807, -13.581, 14.308], [-2.765, -0.764, 14.382], [-8.476, -8.196, 14.432], [-3.803, -11.658, 14.326], [-6.783, -15.364, 14.697], [-8.034, -2.772, 14.504], [-3.465, -6.269, 14.446], [-6.166, -9.936, 14.44], [-5.864, -4.469, 14.72], [-7.613, -11.741, 12.909], [-3.024, -15.354, 12.909], [-6.988, -6.322, 12.909], [-2.399, -9.935, 12.909], [-5.319, -13.548, 12.909], [-6.362, -0.903, 12.909], [-1.773, -4.516, 12.909], [-4.693, -8.129, 12.909], [-4.067, -2.71, 12.909], [-7.926, -14.451, 11.963], [-1.46, -1.806, 11.963], [-7.3, -9.032, 11.963], [-2.712, -12.645, 11.963], [-3.754, 0.0, 11.963], [-6.675, -3.613, 11.963], [-2.086, -7.226, 11.963], [-5.006, -10.838, 11.963], [-4.38, -5.419, 11.963], [-6.466, -12.645, 10.299], [-1.877, -16.257, 10.299], [-5.84, -7.226, 10.299], [-1.252, -10.838, 10.299], [-4.172, -14.451, 10.299], [-5.214, -1.806, 10.299], [-0.626, -5.419, 10.299], [-3.546, -9.032, 10.299], [-2.92, -3.613, 10.299], [-6.779, -15.354, 9.407], [-7.822, -2.71, 9.407], [-6.153, -9.935, 9.407], [-9.073, -13.548, 9.407], [-2.607, -0.903, 9.407], [-5.527, -4.516, 9.407], [-8.448, -8.129, 9.407], [-3.859, -11.741, 9.407], [-3.233, -6.322, 9.407], [-5.319, -13.548, 7.848], [-6.362, -0.903, 7.848], [-4.693, -8.129, 7.848], [-7.613, -11.741, 7.848], [-3.024, -15.354, 7.848], [-4.067, -2.71, 7.848], [-6.988, -6.322, 7.848], [-2.399, -9.935, 7.848], [-1.773, -4.516, 7.848], [-3.754, 0.0, 7.0], [-6.675, -3.613, 7.0], [-5.006, -10.838, 7.0], [-7.926, -14.451, 7.0], [-1.46, -1.806, 7.0], [-4.38, -5.419, 7.0], [-7.3, -9.032, 7.0], [-2.712, -12.645, 7.0], [-2.086, -7.226, 7.0]]}, "structure_after_dft": {"cell_A": [[-7.509, 0.0, 0.0], [-1.877, -16.257, 0.0], [0.0, 0.0, 27.569]], "symbols": ["Hf", "Se", "Se", "Hf", "Se", "Se", "Hf", "Se", "Se", "Hf", "Se", "Se", "Hf", "Se", "Se", "Hf", "Se", "Se", "Hf", "Se", "Se", "Hf", "Se", "Se", "Hf", "Se", "Se", "Hf", "Se", "Se", "Ti", "Ti", "Ti", "Ti", "Ti", "Ti", "Ti", "Ti", "Ti", "Ti", "Ti", "Ti", "Ti", "Ti", "Ti", "Ti", "Ti", "Ti", "Ti", "Ti", "Ti", "Ti", "Ti", "Ti", "Ti", "Ti", "Ti", "Ti", "Ti", "Ti", "Ti", "Ti", "Ti", "Ti", "Ti", "Ti", "Ti", "Ti", "Ti", "Ti", "Ti", "Ti", "Ti", "Ti", "Ti", "Ti", "Ti", "Ti", "Ti", "Ti", "Ti", "Ti", "Ti", "Ti", "Ti", "Ti", "Ti", "Ti", "Ti", "Ti", "Ti", "Ti", "Ti", "Ti", "Ti", "Ti", "Ti", "Ti", "Ti", "Ti", "Ti", "Ti"], "positions_A": [[-12.507, -19.704, 19.01], [-12.736, -17.203, 19.662], [-11.241, -18.016, 16.511], [-9.259, -19.237, 17.551], [-9.043, -17.376, 19.549], [-6.734, -19.07, 17.186], [-10.786, -15.998, 18.158], [-10.858, -14.163, 20.106], [-8.852, -14.533, 16.742], [-12.749, -12.856, 18.862], [-12.611, -10.791, 20.455], [-10.945, -11.7, 17.029], [-7.264, -16.448, 17.95], [-7.162, -14.281, 19.936], [-5.47, -14.792, 16.876], [-9.037, -12.825, 18.756], [-8.946, -10.877, 20.489], [-7.046, -11.582, 17.412], [-10.682, -9.662, 18.849], [-10.511, -7.633, 20.586], [-8.857, -8.603, 17.151], [-7.115, -9.617, 19.122], [-6.823, -7.469, 20.586], [-5.22, -8.671, 17.423], [-8.717, -6.662, 18.892], [-8.356, -4.182, 19.858], [-6.658, -5.589, 17.26], [-4.818, -6.559, 19.107], [-4.816, -4.405, 20.525], [-3.029, -5.656, 17.183], [-1.276, -10.766, 15.729], [-3.589, -14.068, 15.479], [-0.942, -5.606, 15.439], [-3.637, -9.182, 15.467], [-6.187, -12.61, 15.353], [-0.033, -0.264, 15.382], [-3.07, -3.707, 15.429], [-5.886, -7.243, 15.348], [-5.45, -1.788, 15.108], [-8.854, -13.534, 14.293], [-2.78, -0.676, 14.449], [-8.526, -8.194, 14.489], [-3.752, -11.693, 14.366], [-6.838, -15.309, 14.689], [-8.044, -2.771, 14.473], [-3.445, -6.277, 14.495], [-6.222, -9.906, 14.426], [-5.843, -4.48, 14.733], [-7.613, -11.741, 12.882], [-3.024, -15.354, 12.882], [-6.988, -6.322, 12.882], [-2.399, -9.935, 12.882], [-5.319, -13.548, 12.882], [-6.362, -0.903, 12.882], [-1.773, -4.516, 12.882], [-4.693, -8.129, 12.882], [-4.067, -2.71, 12.882], [-7.926, -14.451, 11.978], [-1.46, -1.806, 11.978], [-7.3, -9.032, 11.978], [-2.712, -12.645, 11.978], [-3.754, 0.0, 11.978], [-6.675, -3.613, 11.978], [-2.086, -7.226, 11.978], [-5.006, -10.838, 11.978], [-4.38, -5.419, 11.978], [-6.466, -12.645, 10.343], [-1.877, -16.257, 10.343], [-5.84, -7.226, 10.343], [-1.252, -10.838, 10.343], [-4.172, -14.451, 10.343], [-5.214, -1.806, 10.343], [-0.626, -5.419, 10.343], [-3.546, -9.032, 10.343], [-2.92, -3.613, 10.343], [-6.779, -15.354, 9.452], [-7.822, -2.71, 9.452], [-6.153, -9.935, 9.452], [-9.073, -13.548, 9.452], [-2.607, -0.903, 9.452], [-5.527, -4.516, 9.452], [-8.448, -8.129, 9.452], [-3.859, -11.741, 9.452], [-3.233, -6.322, 9.452], [-5.319, -13.548, 7.851], [-6.362, -0.903, 7.851], [-4.693, -8.129, 7.851], [-7.613, -11.741, 7.851], [-3.024, -15.354, 7.851], [-4.067, -2.71, 7.851], [-6.988, -6.322, 7.851], [-2.399, -9.935, 7.851], [-1.773, -4.516, 7.851], [-3.754, 0.0, 7.012], [-6.675, -3.613, 7.012], [-5.006, -10.838, 7.012], [-7.926, -14.451, 7.012], [-1.46, -1.806, 7.012], [-4.38, -5.419, 7.012], [-7.3, -9.032, 7.012], [-2.712, -12.645, 7.012], [-2.086, -7.226, 7.012]]}}, {"contact_thickness": "10 planes", "contact_strains": [0.0081, -0.0065], "area_A2": 122.08, "weight": 0.5, "values": {"electron_barrier_eV": 0.474, "hole_barrier_eV": 0.662, "work_function_of_slab_underside_eV": 3.963, "vacuum_level_change_on_adding_sheet_eV": 0.953, "rigid_work_of_separation_J_per_m2": 2.699, "spacing_between_outer_planes_A": 1.668}, "largest_force_eV_per_A": 0.037, "structure_from_learned_potential": {"cell_A": [[-7.509, 0.0, 0.0], [-1.877, -16.257, 0.0], [0.0, 0.0, 30.117]], "symbols": ["Hf", "Se", "Se", "Hf", "Se", "Se", "Hf", "Se", "Se", "Hf", "Se", "Se", "Hf", "Se", "Se", "Hf", "Se", "Se", "Hf", "Se", "Se", "Hf", "Se", "Se", "Hf", "Se", "Se", "Hf", "Se", "Se", "Ti", "Ti", "Ti", "Ti", "Ti", "Ti", "Ti", "Ti", "Ti", "Ti", "Ti", "Ti", "Ti", "Ti", "Ti", "Ti", "Ti", "Ti", "Ti", "Ti", "Ti", "Ti", "Ti", "Ti", "Ti", "Ti", "Ti", "Ti", "Ti", "Ti", "Ti", "Ti", "Ti", "Ti", "Ti", "Ti", "Ti", "Ti", "Ti", "Ti", "Ti", "Ti", "Ti", "Ti", "Ti", "Ti", "Ti", "Ti", "Ti", "Ti", "Ti", "Ti", "Ti", "Ti", "Ti", "Ti", "Ti", "Ti", "Ti", "Ti", "Ti", "Ti", "Ti", "Ti", "Ti", "Ti", "Ti", "Ti", "Ti", "Ti", "Ti", "Ti", "Ti", "Ti", "Ti", "Ti", "Ti", "Ti", "Ti", "Ti", "Ti", "Ti", "Ti", "Ti", "Ti", "Ti", "Ti", "Ti", "Ti", "Ti"], "positions_A": [[-13.586, -13.314, 21.368], [-13.384, -11.247, 23.059], [-11.757, -12.244, 19.671], [-10.027, -13.256, 21.716], [-9.788, -11.064, 23.114], [-8.134, -12.287, 19.984], [-11.63, -10.151, 21.383], [-11.264, -7.766, 22.459], [-9.535, -9.17, 19.797], [-13.544, -7.082, 21.583], [-13.757, -4.558, 22.284], [-12.279, -5.282, 19.094], [-7.746, -10.177, 21.68], [-7.731, -8.043, 23.117], [-6.024, -9.248, 19.736], [-10.33, -6.625, 20.062], [-10.119, -4.733, 22.101], [-7.78, -6.341, 19.827], [-11.857, -3.264, 20.798], [-11.912, -1.454, 22.738], [-9.868, -1.926, 19.372], [-8.285, -3.774, 20.609], [-8.213, -1.586, 22.492], [-6.512, -2.142, 19.435], [-10.135, -0.149, 21.295], [-9.994, 1.786, 23.072], [-8.108, 1.083, 19.933], [-6.271, -0.233, 21.373], [-6.151, 1.848, 22.988], [-4.51, 0.95, 19.574], [-1.328, -10.88, 17.938], [-4.265, -14.572, 18.221], [-0.853, -5.402, 17.7], [-3.926, -9.237, 18.115], [-6.43, -12.692, 18.101], [0.245, -0.02, 17.904], [-2.961, -3.832, 17.949], [-6.007, -7.255, 18.049], [-4.577, -1.332, 18.171], [-9.085, -13.548, 16.983], [-2.331, -0.944, 16.856], [-8.782, -8.083, 17.261], [-3.889, -11.807, 16.984], [-6.72, -15.275, 16.871], [-7.821, -2.723, 17.248], [-3.446, -6.384, 17.053], [-6.38, -9.886, 16.996], [-5.685, -4.38, 16.925], [-7.613, -11.741, 15.458], [-3.024, -15.354, 15.458], [-6.988, -6.322, 15.458], [-2.399, -9.935, 15.458], [-5.319, -13.548, 15.458], [-6.362, -0.903, 15.458], [-1.773, -4.516, 15.458], [-4.693, -8.129, 15.458], [-4.067, -2.71, 15.458], [-7.926, -14.451, 14.502], [-1.46, -1.806, 14.502], [-7.3, -9.032, 14.502], [-2.712, -12.645, 14.502], [-3.754, 0.0, 14.502], [-6.675, -3.613, 14.502], [-2.086, -7.226, 14.502], [-5.006, -10.838, 14.502], [-4.38, -5.419, 14.502], [-6.466, -12.645, 12.852], [-1.877, -16.257, 12.852], [-5.84, -7.226, 12.852], [-1.252, -10.838, 12.852], [-4.172, -14.451, 12.852], [-5.214, -1.806, 12.852], [-0.626, -5.419, 12.852], [-3.546, -9.032, 12.852], [-2.92, -3.613, 12.852], [-6.779, -15.354, 11.957], [-7.822, -2.71, 11.957], [-6.153, -9.935, 11.957], [-9.073, -13.548, 11.957], [-2.607, -0.903, 11.957], [-5.527, -4.516, 11.957], [-8.448, -8.129, 11.957], [-3.859, -11.741, 11.957], [-3.233, -6.322, 11.957], [-5.319, -13.548, 10.279], [-6.362, -0.903, 10.279], [-4.693, -8.129, 10.279], [-7.613, -11.741, 10.279], [-3.024, -15.354, 10.279], [-4.067, -2.71, 10.279], [-6.988, -6.322, 10.279], [-2.399, -9.935, 10.279], [-1.773, -4.516, 10.279], [-3.754, 0.0, 9.409], [-6.675, -3.613, 9.409], [-5.006, -10.838, 9.409], [-7.926, -14.451, 9.409], [-1.46, -1.806, 9.409], [-4.38, -5.419, 9.409], [-7.3, -9.032, 9.409], [-2.712, -12.645, 9.409], [-2.086, -7.226, 9.409], [-4.172, -14.451, 7.836], [-5.214, -1.806, 7.836], [-3.546, -9.032, 7.836], [-6.466, -12.645, 7.836], [-1.877, -16.257, 7.836], [-2.92, -3.613, 7.836], [-5.84, -7.226, 7.836], [-1.252, -10.838, 7.836], [-0.626, -5.419, 7.836], [-2.607, -0.903, 7.0], [-5.527, -4.516, 7.0], [-3.859, -11.741, 7.0], [-6.779, -15.354, 7.0], [-7.822, -2.71, 7.0], [-3.233, -6.322, 7.0], [-6.153, -9.935, 7.0], [-9.073, -13.548, 7.0], [-8.448, -8.129, 7.0]]}, "structure_after_dft": {"cell_A": [[-7.509, 0.0, 0.0], [-1.877, -16.257, 0.0], [0.0, 0.0, 30.117]], "symbols": ["Hf", "Se", "Se", "Hf", "Se", "Se", "Hf", "Se", "Se", "Hf", "Se", "Se", "Hf", "Se", "Se", "Hf", "Se", "Se", "Hf", "Se", "Se", "Hf", "Se", "Se", "Hf", "Se", "Se", "Hf", "Se", "Se", "Ti", "Ti", "Ti", "Ti", "Ti", "Ti", "Ti", "Ti", "Ti", "Ti", "Ti", "Ti", "Ti", "Ti", "Ti", "Ti", "Ti", "Ti", "Ti", "Ti", "Ti", "Ti", "Ti", "Ti", "Ti", "Ti", "Ti", "Ti", "Ti", "Ti", "Ti", "Ti", "Ti", "Ti", "Ti", "Ti", "Ti", "Ti", "Ti", "Ti", "Ti", "Ti", "Ti", "Ti", "Ti", "Ti", "Ti", "Ti", "Ti", "Ti", "Ti", "Ti", "Ti", "Ti", "Ti", "Ti", "Ti", "Ti", "Ti", "Ti", "Ti", "Ti", "Ti", "Ti", "Ti", "Ti", "Ti", "Ti", "Ti", "Ti", "Ti", "Ti", "Ti", "Ti", "Ti", "Ti", "Ti", "Ti", "Ti", "Ti", "Ti", "Ti", "Ti", "Ti", "Ti", "Ti", "Ti", "Ti", "Ti", "Ti"], "positions_A": [[-13.605, -13.27, 21.39], [-13.432, -11.239, 23.125], [-11.79, -12.218, 19.684], [-10.043, -13.222, 21.658], [-9.743, -11.072, 23.118], [-8.144, -12.283, 19.961], [-11.641, -10.277, 21.426], [-11.275, -7.794, 22.388], [-9.579, -9.204, 19.79], [-13.549, -7.061, 21.542], [-13.776, -4.559, 22.184], [-12.273, -5.361, 19.036], [-7.734, -10.168, 21.642], [-7.738, -8.012, 23.057], [-5.949, -9.264, 19.715], [-10.297, -6.589, 20.086], [-10.078, -4.731, 22.079], [-7.77, -6.435, 19.708], [-11.82, -3.348, 20.693], [-11.906, -1.521, 22.651], [-9.885, -1.879, 19.281], [-8.301, -3.802, 20.473], [-8.21, -1.638, 22.487], [-6.507, -2.112, 19.437], [-10.085, -0.182, 21.307], [-9.994, 1.774, 23.03], [-8.098, 1.058, 19.961], [-6.294, -0.205, 21.424], [-6.15, 1.869, 23.001], [-4.481, 0.944, 19.57], [-1.309, -10.864, 17.879], [-4.186, -14.376, 18.262], [-0.848, -5.381, 17.643], [-3.864, -9.219, 17.968], [-6.568, -12.805, 17.996], [0.293, 0.063, 17.892], [-2.948, -3.868, 17.917], [-5.974, -7.31, 17.952], [-4.625, -1.434, 18.012], [-9.149, -13.515, 16.94], [-2.38, -0.896, 16.822], [-8.761, -8.096, 17.318], [-3.954, -11.8, 17.021], [-6.657, -15.316, 16.897], [-7.871, -2.654, 17.253], [-3.432, -6.383, 17.003], [-6.395, -9.865, 17.046], [-5.701, -4.295, 16.966], [-7.613, -11.741, 15.423], [-3.024, -15.354, 15.423], [-6.988, -6.322, 15.423], [-2.399, -9.935, 15.423], [-5.319, -13.548, 15.423], [-6.362, -0.903, 15.423], [-1.773, -4.516, 15.423], [-4.693, -8.129, 15.423], [-4.067, -2.71, 15.423], [-7.926, -14.451, 14.522], [-1.46, -1.806, 14.522], [-7.3, -9.032, 14.522], [-2.712, -12.645, 14.522], [-3.754, 0.0, 14.522], [-6.675, -3.613, 14.522], [-2.086, -7.226, 14.522], [-5.006, -10.838, 14.522], [-4.38, -5.419, 14.522], [-6.466, -12.645, 12.867], [-1.877, -16.257, 12.867], [-5.84, -7.226, 12.867], [-1.252, -10.838, 12.867], [-4.172, -14.451, 12.867], [-5.214, -1.806, 12.867], [-0.626, -5.419, 12.867], [-3.546, -9.032, 12.867], [-2.92, -3.613, 12.867], [-6.779, -15.354, 11.995], [-7.822, -2.71, 11.995], [-6.153, -9.935, 11.995], [-9.073, -13.548, 11.995], [-2.607, -0.903, 11.995], [-5.527, -4.516, 11.995], [-8.448, -8.129, 11.995], [-3.859, -11.741, 11.995], [-3.233, -6.322, 11.995], [-5.319, -13.548, 10.334], [-6.362, -0.903, 10.334], [-4.693, -8.129, 10.334], [-7.613, -11.741, 10.334], [-3.024, -15.354, 10.334], [-4.067, -2.71, 10.334], [-6.988, -6.322, 10.334], [-2.399, -9.935, 10.334], [-1.773, -4.516, 10.334], [-3.754, 0.0, 9.457], [-6.675, -3.613, 9.457], [-5.006, -10.838, 9.457], [-7.926, -14.451, 9.457], [-1.46, -1.806, 9.457], [-4.38, -5.419, 9.457], [-7.3, -9.032, 9.457], [-2.712, -12.645, 9.457], [-2.086, -7.226, 9.457], [-4.172, -14.451, 7.848], [-5.214, -1.806, 7.848], [-3.546, -9.032, 7.848], [-6.466, -12.645, 7.848], [-1.877, -16.257, 7.848], [-2.92, -3.613, 7.848], [-5.84, -7.226, 7.848], [-1.252, -10.838, 7.848], [-0.626, -5.419, 7.848], [-2.607, -0.903, 7.019], [-5.527, -4.516, 7.019], [-3.859, -11.741, 7.019], [-6.779, -15.354, 7.019], [-7.822, -2.71, 7.019], [-3.233, -6.322, 7.019], [-6.153, -9.935, 7.019], [-9.073, -13.548, 7.019], [-8.448, -8.129, 7.019]]}}], "notes_on_the_results": {"notes": ["in the first cell, the contact's top atoms have rearranged, by up to 0.72 Å over the learned potential's relaxation and DFT's, while the slab's underside was held flat, so the barriers and the step in the vacuum level include any change that this makes in the contact", "in the first cell, the atoms of the sheet's lowest plane lie from 1.10 to 2.01 Å over the contact's top plane, and the barriers are means over places that differ by up to 0.49 eV", "in the second cell, the contact's top atoms have rearranged, by up to 0.71 Å over the learned potential's relaxation and DFT's, while the slab's underside was held flat, so the barriers and the step in the vacuum level include any change that this makes in the contact", "in the second cell, the atoms of the sheet's lowest plane lie from 1.09 to 2.01 Å over the contact's top plane, and the barriers are means over places that differ by up to 0.48 eV", "a bond in the sheet has changed by over 10%, so the barriers only say where the free sheet's edges would lie"]}, "run_times": ["starting structure from the learned potential PET-MAD, 2 runs (102 to 120 atoms): 140 to 147 s each on 16 vCPUs (AMD EPYC).", "r²SCAN+rVV10 relaxation in our DFT code, 2 runs (102 to 120 atoms): 1,017 to 1,089 s each on 60 vCPUs (AMD EPYC, Intel Xeon).", "r²SCAN+rVV10 single point in our DFT code, 2 runs (102 to 120 atoms): 250 to 330 s each on 60 vCPUs (AMD EPYC, Intel Xeon).", "r²SCAN+rVV10 single points on the whole and its two parts in our DFT code, 2 runs (102 to 120 atoms): 346 to 529 s each on 60 vCPUs (Intel Xeon)."]}